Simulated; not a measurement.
{"formula": "BaIn2As2", "space_group": "P2/m", "property": "vacancy", "of": {"defect": "Ba vacancy", "site": ["Ba", "1g", 0.5, 0, 0.5], "charge": 0}, "method": {"name": "r²SCAN+rVV10 supercell, relaxed in a fixed cell", "program": "dft", "known_error": "In 25 pure metals the vacancy's energy was 0.3 eV from the measured one on average and up to 1.1 eV off, and five vacancies other than O's in compounds with a gap were 0.2 to 1.1 eV too low; no alloy or metallic compound was checked, and of magnetic compounds only two oxides, whose O vacancies were 0.3 and 0.9 eV too high."}, "notes": ["It is in a supercell of 60 atoms that repeats every 10.3 Å.", "In the compound the chemical potential of Ba is at most its element's, and wherever it is lower, the vacancy costs less by as much.", "This functional tends to spread holes that may really be localised, with a distortion and a deep level, and no starting structure was made to localise a single one.", "Only the neutral defect was calculated, though in a crystal with a gap a charged one may cost less.", "An element's sites are numbered in the order in which the structure lists them."], "caution": "Some of these results are doubtful; see the notes after them.", "values": {"formation_energy_with_its_atom_put_in_its_element_eV": 3.95, "the_same_with_no_atom_moved_eV": 4.12, "element_as": "bcc Ba (space group Im-3m)", "change_of_net_moment_muB": 0.0}, "structure": {"cell": {"a": 10.304, "b": 4.31, "c": 13.369, "beta": 95.61}, "sites": [["Ba", "1a", 0, 0, 0], ["Ba", "1g", 0.5, 0, 0.5], ["Ba", "2n", 0.1855, 0.5, 0.2859], ["In", "2m", 0.1157, 0, 0.569], ["In", "2m", 0.3936, 0, 0.0582], ["In", "2n", 0.2023, 0.5, 0.833], ["In", "2n", 0.4125, 0.5, 0.7231], ["As", "2m", 0.0558, 0, 0.7639], ["As", "2m", 0.4274, 0, 0.2611], ["As", "2n", 0.2333, 0.5, 0.0347], ["As", "2n", 0.2702, 0.5, 0.5376]], "relaxed_in": "r²SCAN+rVV10", "starting_structure": "a calculated one from the Open Quantum Materials Database"}, "ground_state": {"method": "r²SCAN+rVV10", "program": "dft", "energy_above_hull_meV_per_atom": 0, "magnetic_order": "none"}, "notes_on_the_results": {"notes": ["Of the sites that DFT relaxed, the cheapest is Ba2.", "Relaxing moves the nearest atoms: 6 As by 0.02 Å inwards on average.", "The crystal's gap in r²SCAN+rVV10 is 0.47 eV, and the vacancy leaves 2.0 holes in the valence band or near it. Electrons or holes crowd the band of so small a cell, and an estimate of that, 0.46 eV, has been taken off the energy. Even so, the vacancy's energy can lie 0.5 eV from a lone one's.", "A learned potential (PET-OMat) gave DFT its first guesses, and found no other low minimum by pushing the atoms around this vacancy. 12 further starting structures for DFT had a new bond between two of the vacancy's anions. Those gave no clearly lower form. Also relaxed: Ba1, at the same energy (its largest move is Ba's 0.12 Å); Ba3, 0.09 eV higher (its largest move is Ba's 0.17 Å).", "The remaining notes are on the crystal's structure and ground state.", "In r²SCAN+rVV10, a gap as narrow as this crystal's is often half the real one, or less."]}, "run_times": {"this_property": ["The learned potential PET-OMat, relaxations of a supercell with a vacancy (59 atoms, 3 defect positions): 55 s on 16 vCPUs (AMD EPYC).", "r²SCAN+rVV10 relaxation in a fixed cell, 16 runs (8 k-points): from 35 s (60 atoms, 5 steps) to 2.1 min (59 atoms, 9 steps) on 16 vCPUs, summing to 21 min.", "r²SCAN+rVV10 single point, 37 runs: from 17 s (20 atoms, 72 k-points) to 2.5 min (59 atoms, 8 k-points, spin-polarised) on 16 vCPUs, summing to 49 min.", "r²SCAN+rVV10 single point (20 atoms, 24 k-points): 31 s on 4 vCPUs (Intel Xeon).", "Together these used 19 vCPU-hours.", "Its runs, timed or not, include those on the perfect crystal, but not any shared ones behind its element's energy."]}}